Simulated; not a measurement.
{"formula": "SrBeF4", "space_group": "P2_1/c", "property": "lattice thermal conductivity", "of": {"temperature_K": 300}, "method": {"name": "the phonons' Boltzmann equation with three-phonon, four-phonon and isotope scattering, and wave-like tunnelling between branches, on forces from r²SCAN", "program": "The DFT code, phono3py 4.13 and FourPhonon 1.3, with our own scripts for the force constants", "known_error": "In our test of r²SCAN near 300 K on 7 crystals with such strongly damped phonons, it was typically a factor of 1.4 from the measured value, and mostly too low."}, "notes": ["The crystal is taken as perfectly ordered, and any mixing of its elements on one kind of site, as in a solid solution, would usually lower the conductivity, and greatly if their masses differ widely.", "The conductivity is a mean over directions, for the perfect lattice as it is at 0 K, whether or not that survives to this temperature.", "The force constants were fitted to the forces in 70 randomly displaced supercells, with Born charges found by perturbation theory with r²SCAN.", "The strongest bonds set the cubic forces' share, which says little of a loosely held atom.", "The carriers' medians are weighted by the heat that each mode carries, and that of the free path needn't be the product of the other two. These medians follow whichever modes still carry the heat, so more scattering can raise them.", "Branches are counted from the lowest at each wavevector.", "The phonons' mesh has 225 wavevectors, and a listed mode's share of the heat is that of all its equivalent wavevectors together. The modes nearest Γ also stand for the longer waves that the mesh misses, so their shares, and those of the lowest frequencies, depend on the mesh. The four-phonon rates are sampled at random, so the lifetime and share of a mode that is scattered mostly that way can be far off.", "Tunnelling between branches is in the conductivity, and is left out of the shares of the heat and of the medians.", "An element's sites are numbered in the order in which the structure lists them.", "Wavevectors q are in the reciprocal axes of the conventional cell.", "The remaining notes are on the crystal's structure and ground state.", "The gap of a halide in r²SCAN is typically 25 to 35% too narrow, by our tests."], "caution": "Some of these results are doubtful; see the notes after them.", "structure": {"cell": {"a": 5.315, "b": 8.209, "c": 8.572, "beta": 127.76}, "sites": [["Sr", "4e", 0.0357, 0.1907, 0.3334], ["Be", "4e", 0.4318, 0.5475, 0.6835], ["F", "4e", 0.2064, 0.0889, 0.6794], ["F", "4e", 0.2395, 0.6811, 0.528], ["F", "4e", 0.3036, 0.5464, 0.8047], ["F", "4e", 0.4105, 0.1221, 0.1009]], "relaxed_in": "r²SCAN", "starting_structure": "a calculated one from the Materials Project"}, "values": {"conductivity_W_per_m_K": 1.2, "conductivity_by_axis_W_per_m_K": {"a": 1.3, "b": 1.3, "c": 1.3}, "principal_conductivities_W_per_m_K": [1.2, 1.3, 1.3], "isotopically_pure_conductivity_W_per_m_K": 1.2, "conductivity_in_100_nm_grains_W_per_m_K": 1.2, "conductivity_by_axis_within_one_100_nm_grain_W_per_m_K": {"a": 1.2, "b": 1.2, "c": 1.2}, "frequency_below_which_heat_is_carried_in_100_nm_grains_cm-1": {"50%": 55, "90%": 253}, "percent_of_heat_by_the_lowest_three_branches_in_100_nm_grains": 60, "lattice_thermal_diffusivity_mm2_per_s": 0.48, "isochoric_heat_capacity_MJ_per_m3_K": 2.61, "heat_carriers": {"median_free_path_nm": 4.3, "median_speed_km_per_s": 2.2, "median_lifetime_ps": 1.8, "percent_of_heat_capacity_that_carries_half_the_heat": 1.0}, "frequency_below_which_heat_is_carried_cm-1": {"50%": 52, "90%": 236}, "percent_of_heat_by_frequency_cm-1": {"0 to 50": 47, "50 to 100": 26, "100 to 150": 9, "150 to 200": 6, "200 to 250": 3, "250 to 300": 1, "300 to 350": 1, "350 to 400": 3, "over 400": 5}, "percent_of_heat_by_branch": {"1": 26, "2": 23, "3": 14, "4": 2, "5": 2, "6": 2, "7 to 72": 31}, "modes_that_carry_the_most_heat": [{"branch": 3, "at": "q = (0, 1/5, 0)", "equivalent_wavevectors": 2, "frequency_cm-1": 43, "speed_km_per_s": 5.0, "lifetime_ps": 5.6, "percent_of_heat": 4.2}, {"branch": 2, "at": "q = (1/9, 1/5, −1/5)", "equivalent_wavevectors": 4, "frequency_cm-1": 35, "speed_km_per_s": 3.2, "lifetime_ps": 5.8, "percent_of_heat": 3.0}, {"branch": 1, "at": "q = (1/9, 1/5, −1/5)", "equivalent_wavevectors": 4, "frequency_cm-1": 29, "speed_km_per_s": 2.5, "lifetime_ps": 8.6, "percent_of_heat": 2.7}, {"branch": 2, "at": "q = (1/9, 0, −1/5)", "equivalent_wavevectors": 2, "frequency_cm-1": 24, "speed_km_per_s": 3.1, "lifetime_ps": 8.7, "percent_of_heat": 2.5}, {"branch": 2, "at": "q = (0, 1/5, 0)", "equivalent_wavevectors": 2, "frequency_cm-1": 27, "speed_km_per_s": 3.2, "lifetime_ps": 8.1, "percent_of_heat": 2.5}, {"branch": 3, "at": "q = (1/9, 0, −1/5)", "equivalent_wavevectors": 2, "frequency_cm-1": 40, "speed_km_per_s": 4.6, "lifetime_ps": 3.8, "percent_of_heat": 2.3}, {"branch": 3, "at": "q = (1/9, 0, 0)", "equivalent_wavevectors": 2, "frequency_cm-1": 34, "speed_km_per_s": 3.8, "lifetime_ps": 5.0, "percent_of_heat": 2.2}, {"branch": 1, "at": "q = (1/9, 1/5, 0)", "equivalent_wavevectors": 4, "frequency_cm-1": 25, "speed_km_per_s": 2.2, "lifetime_ps": 8.9, "percent_of_heat": 2.2}], "heat_capacity_weighted_anharmonic_linewidth_percent_of_frequency": 5.8, "cubic_forces_at_classical_thermal_displacements_percent_of_harmonic": 17, "four_phonon_percent_of_heat_carrying_phonons_scattering": 18, "tunnelling_percent_of_conductivity": 39}, "ground_state": {"method": "r²SCAN", "program": "dft", "energy_above_hull_meV_per_atom": 7, "magnetic_order": "none"}, "notes_on_the_results": {"notes": ["The direction of the lowest principal value lies 23° from the normal to b and c.", "The conductivity would be 15% higher without four-phonon scattering, and unchanged in the relaxation-time approximation.", "Our own correction for the longest sound waves, which phono3py's mesh samples poorly, gives 10% of the conductivity.", "The grains' walls are taken to scatter every phonon. The conductivity in grains includes 0.49 W/(m K) of tunnelling, which was calculated again with the walls' scattering added to the modes' widths. The values by axis within one grain include tunnelling.", "Tunnelling isn't calculated again for the mean values without four-phonon scattering and with one isotope of each element, but is held at 0.49 W/(m K).", "By the fitted force constants, the lowest optical mode at Γ is 56 cm⁻¹, with 54% of its kinetic energy on Sr and 42% on F (20% on F3 and 13% on F1); and the lowest mode of the waves that double the cell, at q = (0, 0, 1/2), is 34 cm⁻¹, with 52% of its kinetic energy on F (21% on F3 and 13% on F1) and 45% on Sr. Under 40 cm⁻¹ the fit can be off by tens of cm⁻¹, and can hide a weak instability. A mode can be low because its atoms are heavy, so these shares needn't show which atom is held most loosely.", "At 300 K its phonons are strongly damped. Heat then also shifts their frequencies, which is left out, and can change the value by a third or more.", "A separate calculation of its harmonic spectrum, by frozen waves, found no imaginary mode at its own wavevectors.", "The remaining notes are on the crystal's structure and ground state.", "The crystal lies 7 meV per atom above another structure of this formula, one built by analogy with a form of SrBeH₄, in space group P2_1/c too but with its atoms arranged differently."]}, "run_times": {"this_property": ["Drawing of randomly displaced supercells: 3 s on 4 vCPUs (Intel Xeon).", "r²SCAN single point, 60 runs: from 7 s (120 atoms, 2 k-points) to 26 s (120 atoms, 2×2×2 k-mesh) on 16 vCPUs, summing to 12 min.", "r²SCAN single point, 14 runs: from 14 s to 24 s (both of those: 72 atoms, 4 k-points) on 4 vCPUs (AMD EPYC), summing to 4.5 min.", "r²SCAN DFPT permittivity and Born charges with their ground state (24 atoms, 36 k-points, further k-points of its own for the field's response): 16 s on 16 vCPUs (AMD EPYC).", "phono3py and FourPhonon, phonon Boltzmann transport with three-phonon scattering and randomly sampled four-phonon processes, after a fit of force constants to given forces (24 atoms, 225 three-phonon q-points): 5.7 min on 16 vCPUs (AMD EPYC).", "Together these used 5.0 vCPU-hours."]}}